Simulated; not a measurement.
{"material": "amorphous In₁₇Se₈₃", "nominal_atomic_percent": {"In": 17.0, "Se": 83.0}, "how_its_cells_were_made": "A learned potential (a NEP) cooled 6 melts of about 100 atoms (starting temperature 1200 K) at 0.7 to 2.1 K/ps, under 0.3 GPa, and another, PET-MAD, annealed them. VASP, in r²SCAN+rVV10 without spin, then relaxed each glass's atoms and volume at 0 K. The melts were cooled under a load, which was chosen to bring six trial glasses near their measured densities. So fast a quench leaves more disorder than a real glass has, and the composition may really crystallise or unmix.", "cell": "Number 3 of 6. One cell's values scatter about the glass's.", "atoms_in_the_cell": {"In": 18, "Se": 85}, "structure": {"method": "A learned potential's quench, last relaxed in r²SCAN+rVV10 by our DFT code.", "cubic_cell_side_angstrom": 14.419, "positions_angstrom": {"In": [[10.62, 11.59, 12.16], [3.72, 12.61, 11.02], [8.09, 8.82, 14.17], [12.18, 11.7, 8.55], [7.1, 11.89, 12.95], [11.32, 0.83, 10.47], [12.08, 12.11, 3.96], [8.45, 3.16, 8.57], [5.97, 3.47, 5.36], [9.59, 2.09, 5.05], [9.45, 11.77, 5.92], [13.15, 12.15, 0.73], [9.61, 11.98, 1.22], [2.04, 13.29, 14.24], [0.49, 0.53, 8.67], [6.5, 0.34, 6.86], [1.47, 12.27, 3.3], [13.32, 4.52, 9.29]], "Se": [[4.65, 6.01, 7.37], [3.52, 4.05, 10.19], [12.72, 9.98, 6.61], [13.85, 10.64, 2.8], [4.56, 11.19, 13.22], [11.47, 7.74, 4.62], [0.08, 12.57, 9.35], [5.14, 8.01, 2.0], [3.74, 3.01, 2.41], [3.92, 11.64, 2.61], [7.34, 10.18, 8.53], [7.07, 5.2, 11.07], [5.85, 7.37, 14.28], [2.58, 10.96, 9.4], [2.44, 7.92, 11.9], [9.42, 3.55, 1.47], [10.84, 3.82, 12.36], [3.7, 13.86, 7.19], [7.27, 10.86, 1.15], [8.35, 0.46, 3.45], [11.71, 9.7, 10.41], [11.58, 13.32, 6.18], [2.96, 0.71, 5.19], [2.98, 8.25, 4.6], [12.7, 7.96, 7.86], [6.22, 13.2, 10.29], [8.15, 8.0, 4.02], [12.87, 5.29, 0.69], [13.89, 9.32, 11.12], [8.32, 5.21, 0.36], [9.97, 10.6, 3.66], [1.76, 3.55, 7.35], [2.01, 7.31, 14.08], [3.12, 0.91, 8.89], [0.96, 1.59, 6.01], [11.83, 3.36, 4.87], [8.32, 9.89, 11.77], [1.76, 11.61, 5.78], [9.5, 9.82, 7.63], [5.86, 2.74, 7.97], [6.25, 1.03, 11.02], [0.58, 14.17, 1.73], [9.27, 2.42, 11.09], [11.24, 10.27, 14.41], [4.68, 8.85, 11.8], [13.7, 7.23, 1.72], [9.05, 13.53, 13.4], [0.15, 7.92, 9.2], [6.91, 12.36, 5.62], [0.33, 3.9, 0.65], [4.46, 9.49, 9.53], [12.99, 0.81, 12.46], [0.19, 5.24, 7.11], [9.91, 7.02, 0.24], [11.32, 13.8, 2.04], [7.0, 6.36, 7.54], [2.28, 9.39, 0.85], [1.75, 3.24, 11.48], [6.19, 0.98, 13.38], [9.08, 0.87, 7.37], [11.01, 2.55, 14.27], [11.04, 5.67, 9.76], [4.63, 4.06, 0.41], [1.09, 9.38, 5.42], [4.86, 5.27, 11.81], [3.92, 4.52, 4.17], [3.65, 8.06, 6.9], [7.26, 7.15, 9.73], [6.24, 6.64, 3.55], [13.15, 12.89, 12.6], [9.87, 6.54, 3.35], [2.28, 0.03, 12.02], [0.5, 3.28, 2.92], [1.04, 10.84, 13.84], [10.22, 12.99, 9.82], [4.48, 13.04, 0.81], [9.99, 5.04, 7.71], [0.12, 4.91, 11.55], [6.0, 10.38, 6.6], [8.33, 4.38, 5.07], [12.93, 2.07, 3.22], [12.74, 2.0, 8.53], [4.08, 2.1, 13.67], [13.43, 6.62, 3.98], [6.15, 1.0, 4.23]]}}, "density": {"method": "The volume that VASP's r²SCAN+rVV10 gave after the learned potential's quench.", "known_error": "It was about 4% under the measured density in 32 chalcogenide glasses and films.", "g_per_cm3": 4.86}, "thermal_conductivity": {"method": "Calculated by the harmonic theory of Allen and Feldman, in r²SCAN+rVV10 without spin, by our plane-wave PAW DFT code. That relaxed the cell's atoms again at its volume, to 0.003 eV/Å, and found its force constants by perturbation theory, at 300 eV and Γ. They were interpolated to 4×4×4 wavevectors. The long-ranged forces of the Born charges are left out in this cell, where the filled and empty levels at that k-point, which may be a defect's, lie within 0.5 eV, and the levels there are smeared by 0.05 eV. A mode's diffusivity sums its couplings to the others by the heat flux, and we gave that sum's delta function a Gaussian's standard deviation of 0.34 meV, which is four spacings of the lower half of the modes. The modes have Bose–Einstein statistics, and the structure is frozen at every temperature. Anharmonicity, the long free paths of sound waves, any electrons' heat and a film's interfaces are left out.", "known_error": "It usually reads low, and it failed its check on changes. For about 35 chalcogenide glasses and films at room temperature, it gave a median of about 0.75 of the measured value, and 0.6 to 1.15 for eight in ten. Most bulk selenides read about 0.7, as did Ge₂Sb₂Te₅, the best-measured film, while one laboratory's films and two Te-rich glasses mostly read high. It followed the changes among bulk Ge–Ga–Se glasses, but among like tellurides it did worse than assuming none. Other temperatures are unchecked, and many such glasses soften or crystallise below 600 K.", "at_300_k_w_per_m_k": 0.14, "along_x_y_and_z_at_300_k_w_per_m_k": [0.161, 0.123, 0.137], "by_temperature_w_per_m_k": {"100 K": 0.13, "150 K": 0.136, "200 K": 0.138, "250 K": 0.14, "300 K": 0.14, "400 K": 0.141, "500 K": 0.141, "600 K": 0.142}}, "notes_on_the_results": {"remarks": ["1 of the 6 melts showed Bragg peaks at first, and ended amorphous only when cooled again, faster."]}, "run_times": ["r²SCAN+rVV10 relaxation, perturbation theory and Allen–Feldman sums in our DFT code (103 atoms): 1,306 s on 16 vCPUs (AMD EPYC)."]}